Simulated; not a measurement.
{"series": "Loss of Ph from MPhCl3 as a radical, in the gas", "what_changes": "the central atom, M", "about": "These values are gathered from the members' own records, and the series may have further members that aren't given here. A pair of members is compared in the methods that have both. The methods disagree on it if two put it in opposite orders, each by more than any stated margin, and it's otherwise too close to tell if one is within that margin. Signs are counted likewise. A percentage is null where the mean size is within the margin. Agreement between methods doesn't show that they're right.", "quantities": [{"quantity": "the reaction's enthalpy at 298 K, in kJ/mol", "methods_and_checks": [{"for": ["TiPhCl3", "ZrPhCl3", "HfPhCl3", "VPhCl3"], "about": "Single points, in Gaussian bases, on PBE0-D3(BJ) structures, with shared vibrational and spin–orbit terms. CCSD(T) is in a triple-zeta basis, with MP2's correction to quadruple zeta. A member may never have been made. The check that follows covers only the members that are marked as within it. On 30 measured transition metals' bond enthalpies (nearly all to F, Cl or methyl, and none of them to Zr or Hf), ωB97M-V is off by a mean of 18 kJ/mol (4.8%), and passes the marks that were set beforehand."}, {"for": ["SiPhCl3", "GePhCl3", "SnPhCl3"], "about": "Single points, in Gaussian bases, on PBE0-D3(BJ) structures, with shared vibrational and spin–orbit terms. CCSD(T) is in a triple-zeta basis, with MP2's correction to quadruple zeta. A member may never have been made. The check that follows covers only the members that are marked as within it. On 36 measured main-group bond enthalpies (nearly all to H, halogens or alkyls, and none of them to Ga or In), ωB97M-V is off by a mean of 10 kJ/mol (3.1%), and passes the marks that were set beforehand."}], "members": [{"member": "TiPhCl3", "note": "ωB97M-V's reaction energy is 28 kJ/mol below CCSD(T)'s 278 (both electronic), so the main value is unsure.", "ωB97M-V": 241.7, "PBE0-D3(BJ)": 248.7, "r²SCAN-D4": 261.8, "ωB97M(2)": 266.7, "CCSD(T)": 270.0}, {"member": "ZrPhCl3", "ωB97M-V": 331.2, "PBE0-D3(BJ)": 325.9, "r²SCAN-D4": 314.9, "ωB97M(2)": 336.7, "CCSD(T)": 335.8}, {"member": "HfPhCl3", "ωB97M-V": 363.3, "PBE0-D3(BJ)": 353.4, "r²SCAN-D4": 340.6, "ωB97M(2)": 370.1, "CCSD(T)": 364.0}, {"member": "VPhCl3", "note": "ωB97M-V's reaction energy is 31 kJ/mol below CCSD(T)'s 239 (both electronic), so the main value is unsure. The DFT code warned of VCl3 in CCSD(T) (reference not lowest), so that method's value is less sure.", "ωB97M-V": 199.4, "PBE0-D3(BJ)": 208.0, "r²SCAN-D4": 227.8, "ωB97M(2)": 238.0, "CCSD(T)": 230.5}, {"member": "SiPhCl3", "ωB97M-V": 434.5, "PBE0-D3(BJ)": 411.1, "r²SCAN-D4": 390.4, "ωB97M(2)": 438.0, "CCSD(T)": 429.8}, {"member": "GePhCl3", "ωB97M-V": 363.2, "PBE0-D3(BJ)": 351.3, "r²SCAN-D4": 330.8, "ωB97M(2)": 377.2, "CCSD(T)": 374.8}, {"member": "SnPhCl3", "ωB97M-V": 320.2, "PBE0-D3(BJ)": 306.0, "r²SCAN-D4": 285.6, "ωB97M(2)": 330.7, "CCSD(T)": 326.4}], "agreement": {"margin": 4.0, "all methods": {"on_each_member's_sign": {"agree": 7, "disagree": 0}, "on_each_pair's_order": {"agree": 20, "disagree": 1}}, "PBE0-D3(BJ) against ωB97M-V": {"on_each_member's_sign": {"agree": 7, "disagree": 0}, "on_each_pair's_order": {"agree": 20, "disagree": 0, "too_close_to_tell": 1}, "mean_difference": -7.01, "mean_absolute_difference_as_percent_of_the_mean_size": 3.6, "mean_absolute_difference_in_changes_between_members_as_percent_of_their_mean_size": 14.6}, "r²SCAN-D4 against ωB97M-V": {"on_each_member's_sign": {"agree": 7, "disagree": 0}, "on_each_pair's_order": {"agree": 20, "disagree": 0, "too_close_to_tell": 1}, "mean_difference": -14.5, "mean_absolute_difference_as_percent_of_the_mean_size": 8.8, "mean_absolute_difference_in_changes_between_members_as_percent_of_their_mean_size": 34.6}, "ωB97M(2) against ωB97M-V": {"on_each_member's_sign": {"agree": 7, "disagree": 0}, "on_each_pair's_order": {"agree": 20, "disagree": 0, "too_close_to_tell": 1}, "mean_difference": 14.8, "mean_absolute_difference_as_percent_of_the_mean_size": 4.6, "mean_absolute_difference_in_changes_between_members_as_percent_of_their_mean_size": 15.3}, "CCSD(T) against ωB97M-V": {"on_each_member's_sign": {"agree": 7, "disagree": 0}, "on_each_pair's_order": {"agree": 20, "disagree": 0, "too_close_to_tell": 1}, "mean_difference": 11.1, "mean_absolute_difference_as_percent_of_the_mean_size": 3.9, "mean_absolute_difference_in_changes_between_members_as_percent_of_their_mean_size": 17.1}}}, {"quantity": "the length of the bond that breaks, in Å", "methods_and_checks": ["Relaxed in PBE0-D3(BJ), in the DFT code. On 33 measured gas-phase bond lengths, PBE0-D3(BJ) is off by a mean of 0.009 Å (0.5%), and passes the marks that were set beforehand."], "members": [{"member": "TiPhCl3", "PBE0-D3(BJ)": 2.015}, {"member": "ZrPhCl3", "PBE0-D3(BJ)": 2.168}, {"member": "HfPhCl3", "PBE0-D3(BJ)": 2.16}, {"member": "VPhCl3", "PBE0-D3(BJ)": 1.962}, {"member": "SiPhCl3", "PBE0-D3(BJ)": 1.843}, {"member": "GePhCl3", "PBE0-D3(BJ)": 1.915}, {"member": "SnPhCl3", "PBE0-D3(BJ)": 2.105}]}]}